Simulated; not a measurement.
{"formula": "Rb3Ce3MgSe8", "space_group": "R-3m", "property": "relaxed structure and formation energy", "method": {"name": "r²SCAN+rVV10", "program": "dft", "known_error": "On compounds with a large volume per atom in our tests, it missed measured formation enthalpies by 0.06 eV per atom and volumes by 1.7% on average. Its competing phases and elements may have used any of our builds. Put on one zero, their energies agreed within 0.13 meV per atom in nine of ten, but about one magnetic run in fifty ended in another state."}, "notes": ["A learned potential took the relaxation's first steps, and DFT finished it. No distortion of lower symmetry was looked for, except any that an order of spins or orbitals brings, so the crystal may be unstable against one.", "The hull is built from a list of measured and predicted phases of these elements, in the same method. Most of those were relaxed by a learned potential and then loosely by DFT, which in a few left the potential's cell as it was.", "The states at the Fermi level are averaged over about 0.1 eV.", "A label such as Se1 counts that element's sites, in the structure's order.", "The formation energy is relative to bcc Rb, fcc Ce, hcp Mg and trigonal Se.", "Our list of phases has no other structure of this formula, so none was compared.", "r²SCAN leaves the 4f electron of trivalent Ce at the Fermi level, which can make an insulator a metal. A partly filled 4f shell has several states in r²SCAN, and a calculation can end in one that is up to 0.1 eV per atom above the lowest.", "r²SCAN+rVV10 can give a metal moments that are too large, or that the real one lacks, and can choose the wrong order.", "The moment on Ce is the spin alone, without the orbital moment, which opposes the spin and is usually larger."], "caution": "Some of these results are doubtful; see the notes after them.", "values": {"formation_energy_eV_per_atom": -1.755, "energy_above_hull_meV_per_atom": 66, "cohesive_energy_eV_per_atom": 4.35, "band_gap_eV": 0.0, "states_at_fermi_level_per_eV_per_atom": 0.94, "unenhanced_sommerfeld_coefficient_mJ_per_K2_per_mol_of_atoms": 2.21, "density_g_per_cm3": 4.53, "volume_Å3_per_atom": 32.56, "magnetic_order": "ferromagnetic", "kind_of_order_is_decided_in_this_method": false, "net_moment_μB_per_formula_unit": 1.0, "dimensions_of_bonding": 3, "is_polar": false, "nearest_neighbours_Å": {"Mg–Se": 2.83, "Ce–Se": 2.88, "Rb–Se": 3.4}, "neighbours": {"Rb": "6 Se (2 at 3.40 and 4 at 3.45 Å)", "Ce": "6 Se (4 at 2.88 and 2 at 2.91 Å) [CeSe₆ octahedron, angles 84 to 96°]", "Mg": "6 Se at 2.83 Å [MgSe₆ octahedron, angles 86 to 94°]", "Se1": "3 Ce at 2.91 Å and 3 Rb at 3.40 Å", "Se2": "1 Mg at 2.83 Å, 2 Ce at 2.88 Å and 2 Rb at 3.45 Å"}, "lowest_mixture_of_other_formulas": [{"formula": "RbCeSe2", "space_group": "R-3m", "share_of_atoms": 0.587, "formation_energy_eV_per_atom": -2.017, "structure_is_from": "the Materials Project"}, {"formula": "RbCe2Se6", "space_group": "Immm", "share_of_atoms": 0.24, "formation_energy_eV_per_atom": -1.583, "structure_is_by_analogy": true}, {"formula": "Rb2Mg3Se4", "space_group": "Ibam", "share_of_atoms": 0.12, "formation_energy_eV_per_atom": -1.493, "structure_is_by_analogy": true}, {"formula": "MgSe", "space_group": "Fm-3m", "share_of_atoms": 0.053, "formation_energy_eV_per_atom": -1.473, "structure_is_from": "the Materials Project"}], "energy_above_that_mixture_meV_per_atom": 66}, "structure": {"cell": {"a": 8.407, "c": 23.943}, "sites": [["Rb", "9d", 0.5, 0, 0.5], ["Ce", "9e", 0.5, 0, 0], ["Mg", "3a", 0, 0, 0], ["Se", "6c", 0, 0, 0.2661], ["Se", "18h", 0.1642, 0.8358, 0.0633]], "relaxed_in": "r²SCAN+rVV10", "before_relaxation": {"source": "a calculated one from the Alexandria database", "space_group": "R-3m", "cell": {"a": 8.498, "c": 24.25}, "sites": [["Rb", "9d", 0.5, 0, 0.5], ["Ce", "9e", 0.5, 0, 0], ["Mg", "3a", 0, 0, 0], ["Se", "6c", 0, 0, 0.2671], ["Se", "18h", 0.1646, 0.8354, 0.0624]]}}, "notes_on_the_results": {"notes": ["Through its 6 Se, Ce shares edges with 4 Ce and 2 Mg. Through its 6 Se, Mg shares edges with 6 Ce. That count leaves out Rb.", "The magnetic order is undecided, since the lowest states are too close to rank with confidence.", "Any gap is under 0.05 eV. Its Fermi level lies less than 0.1 eV above a gap of about 0.7 eV, with 1 electron between them for every 15 atoms, and less than 0.1 eV below a gap of about 0.4 eV, with 2 holes between them for every 15 atoms."]}, "run_times": {"relaxation_and_ground_state": ["The learned potential PET-MAD, first guess at the structure, which DFT may not use (15 atoms): 12 s on 4 vCPUs (AMD EPYC).", "r²SCAN+rVV10 single point, 2 runs (15 atoms): 28 s (108 k-points, light settings) and 36 s (25 k-points, spin-polarised) on 4 vCPUs (Intel Xeon).", "r²SCAN+rVV10 single point, 2 runs (spin-polarised, light settings): 47 s (15 atoms, 108 k-points) and 4.0 min (30 atoms, 54 k-points) on 16 vCPUs (Intel Xeon).", "r²SCAN+rVV10 relaxation (15 atoms, 108 k-points, spin-polarised, 5 steps): 4.1 min on 16 vCPUs (Intel Xeon).", "r²SCAN+rVV10 single point, 5 runs (spin-polarised): from 50 s (15 atoms, 108 k-points, light settings) to 7.3 min (30 atoms, 108 k-points) on 16 vCPUs, summing to 21 min.", "r²SCAN+rVV10 single point with band energies, 2 runs (15 atoms, 6×6×6 k-mesh, spin-polarised): 1.7 min (bands at 15 k-points) and 4.3 min (bands at 66 k-points) on 16 vCPUs.", "Together these used 9.7 vCPU-hours."]}}